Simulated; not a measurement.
{"formula": "Na3UNp2S6", "space_group": "C2/m", "property": "effective masses", "method": {"name": "r²SCAN without spin–orbit coupling or phonons, as the bare bands' conductivity masses, averaged over each edge's carriers at 300 K", "program": "The DFT code and BoltzTraP2 26.3.1"}, "notes": ["A carrier's mass is the harmonic mean over directions.", "The distance to the next band is the least at one k-point, among the states within 0.1 eV of the edge.", "The moments are held in their order, which a real crystal may have lost at 300 K. Another order, even of nearly the same energy, can halve or double a heavy mass.", "Values are capped at 50 mₑ. A heavier mass is only rough, and the interpolation's noise can make it far too light.", "In reality an actinide's 5f bands are much changed by spin–orbit coupling and by correlation, which are left out, so the figures for any edge that is made of them are only a rough guide.", "The remaining notes are on the crystal's structure and ground state.", "A partly filled 5f shell has several states in r²SCAN, and a calculation can end in one that is up to 0.1 eV per atom above the lowest, with another gap and another ranking of the magnetic orders.", "The ground state's moments on uranium and neptunium are the spins alone, without the orbital moments that spin–orbit coupling brings. The real moments on uranium and neptunium, and their order, may be quite different, or they may vanish.", "r²SCAN puts the filled 5f levels of uranium and neptunium too high and the empty ones too low, so the real gap may be much wider than r²SCAN's.", "The ground state's two gaps alone don't show whether spin–orbit coupling has inverted the bands.", "With spin–orbit coupling a gap in r²SCAN is usually too narrow, unless the bands are inverted, so it needn't be nearer the real one than the gap without.", "r²SCAN can choose the wrong magnetic order, or give one to a crystal that really has none."], "caution": "Some of these results are doubtful; see the notes after them.", "structure": {"cell": {"a": 7.085, "b": 12.294, "c": 7.045, "beta": 109.52}, "sites": [["Na", "2a", 0, 0, 0], ["Na", "4g", 0, 0.3329, 0], ["U", "2d", 0, 0.5, 0.5], ["Np", "4h", 0, 0.1666, 0.5], ["S", "4i", 0.2463, 0, 0.7333], ["S", "8j", 0.244, 0.3335, 0.7342]], "relaxed_in": "r²SCAN", "starting_structure": "a calculated one from the Alexandria database"}, "values": {"electron_mass_mₑ": 0.59, "electron_masses_by_direction_mₑ": {"along a": 0.38, "along b": 0.8, "normal to the ab plane": 0.84}, "electron_density_of_states_mass_mₑ": 1.3, "effective_density_of_conduction_states_at_300_K_per_cm3": 3.8e+19, "distance_to_the_next_conduction_band_of_its_spin_eV": 0.13, "hole_mass_mₑ": 4.1, "hole_masses_by_direction_mₑ": {"along a": 1.5, "along b": 29, "normal to the ab plane": "over 50"}, "hole_density_of_states_mass_mₑ": 8.0, "effective_density_of_valence_states_at_300_K_per_cm3": 5.6e+20, "distance_to_the_next_valence_band_of_its_spin_eV": 0.0}, "ground_state": {"method": "r²SCAN", "program": "dft", "energy_above_hull_meV_per_atom": 1, "magnetic_order": "antiferromagnetic"}, "notes_on_the_results": {"notes": ["Spin–orbit coupling, which is left out, takes much of r²SCAN's gap, so the real masses may be far from these, and even several times lighter.", "Holes: 1.47 mₑ along a, 29.3 along b and 120 normal to the ab plane, with a harmonic mean of 4.15. Their density-of-states mass, with all bands and valleys, is 7.97 mₑ. At the edge's own wavevector, the next band of its spin lies 0.17 eV lower. Among the states within 0.1 eV of the edge, that vertical distance falls to zero.", "HSE06 puts a band edge in another valley, so the masses may differ from these.", "The gap of these bands, 0.40 eV, is well under HSE06's, 0.96, so their edges may be other states than the real ones, or have other shapes.", "The magnetic cell is twice as large as the crystal's primitive cell. That folds the bands, so the next band can be the same one, brought from another wavevector."], "on_the_method": {"known_error": "We have no test on magnets or on bands as narrow as its holes', whose masses depend strongly on the functional, and whose real carriers often hop as small polarons."}}, "run_times": {"this_property": ["r²SCAN single point with band energies, 6 runs (24 atoms, 75 k-points, spin-polarised): from 2.1 min (bands at 30 k-points) to 10 min (bands at 320 k-points) on 16 vCPUs (Intel Xeon), summing to 39 min.", "BoltzTraP2, band interpolation and Boltzmann transport (24 atoms, 12 bands, 724 irreducible k-points): 18 s on 4 vCPUs (AMD EPYC).", "Together these used 10 vCPU-hours."]}}